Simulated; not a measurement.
{"formula": "Na2Fe(PO4)F", "space_group": "Pbcn", "property": "relaxed structure and formation energy", "method": {"name": "r²SCAN+U (U = 2.5 eV on Fe)", "program": "dft", "known_error": "On oxides and halides with a U in our tests, it missed measured formation enthalpies by 0.03 eV per atom and volumes by 1% on average. Its competing phases and elements may have used any of our builds. Put on one zero, their energies agreed within 0.13 meV per atom in nine of ten, but about one magnetic run in fifty ended in another state."}, "notes": ["A learned potential took the relaxation's first steps, and DFT finished it. No distortion of lower symmetry was looked for, except any that an order of spins or orbitals brings, so the crystal may be unstable against one.", "The hull is built from a list of measured and predicted phases of these elements, in the same method. Most of those were relaxed by a learned potential and then loosely by DFT, which in a few left the potential's cell as it was.", "The energies of the metals with a U, and of O₂, F₂ and Cl₂, each have a shift that is fitted to measured formation enthalpies.", "In our tests on fluorides of Cr and Co, the method favoured the metal's higher valence by about 0.2 eV per metal atom, which bears on the energy above the hull.", "A label such as Na1 counts that element's sites, in the structure's order.", "The formation energy is relative to bcc Na, Fe's fitted energy, black P (measured enthalpies usually start from red P or else from white P, which lies higher), O₂'s fitted energy and F₂'s fitted energy.", "Our list of phases has no other structure of this formula, so none was compared.", "In our tests on oxides, the gap in r²SCAN with a U missed measured ones by 0.5 eV on average, and was about as often too wide as too narrow.", "r²SCAN+U can choose the wrong magnetic order, or give one to a crystal that really has none."], "caution": "Some of these results are doubtful; see the notes after them.", "structure": {"cell": {"a": 5.166, "b": 13.868, "c": 11.82}, "sites": [["Na", "8d", 0.2353, 0.2439, 0.1721], ["Na", "8d", 0.2372, 0.3753, 0.9153], ["Fe", "8d", 0.2309, 0.4904, 0.6742], ["P", "8d", 0.2008, 0.1198, 0.9132], ["O", "8d", 0.0986, 0.1061, 0.6014], ["O", "8d", 0.1651, 0.4644, 0.3498], ["O", "8d", 0.218, 0.2832, 0.3644], ["O", "8d", 0.2338, 0.3856, 0.5401], ["F", "4c", 0, 0.1036, 0.25], ["F", "4c", 0, 0.6226, 0.25]], "relaxed_in": "r²SCAN+U (U = 2.5 eV on Fe)", "before_relaxation": {"source": "a calculated one from the Materials Project", "space_group": "Pbcn", "cell": {"a": 5.281, "b": 14.042, "c": 11.954}, "sites": [["Na", "8d", 0.2363, 0.2448, 0.1718], ["Na", "8d", 0.2392, 0.3752, 0.9166], ["Fe", "8d", 0.2277, 0.4902, 0.6743], ["P", "8d", 0.2035, 0.1192, 0.913], ["O", "8d", 0.0913, 0.1056, 0.6026], ["O", "8d", 0.161, 0.4636, 0.3489], ["O", "8d", 0.2148, 0.2834, 0.3666], ["O", "8d", 0.2331, 0.3876, 0.5397], ["F", "4c", 0, 0.1012, 0.25], ["F", "4c", 0, 0.6241, 0.25]]}}, "values": {"formation_energy_eV_per_atom": -2.461, "energy_above_hull_meV_per_atom": 0, "band_gap_eV": 3.04, "gap_is_direct": true, "least_direct_gap_eV": 3.04, "density_g_per_cm3": 3.39, "volume_Å3_per_atom": 11.76, "magnetic_order": "ferromagnetic", "kind_of_order_is_decided_in_this_method": false, "net_moment_μB_per_formula_unit": 4.0, "dimensions_of_bonding": 3, "is_polar": false, "nearest_neighbours_Å": {"P–O": 1.52, "Fe–O": 2.02, "Fe–F": 2.11, "Na–O": 2.29}, "neighbours": {"Na1": "5 O (4 at 2.34 to 2.44 and 1 at 2.91 Å) and 2 F at 2.35 and 2.47 Å", "Na2": "5 O at 2.29 to 2.79 Å and 2 F at 2.31 and 2.40 Å", "Fe": "4 O at 2.02 to 2.19 Å and 2 F at 2.11 and 2.16 Å [FeO₄F₂ octahedron, angles 74 to 113°]", "P": "4 O at 1.52 to 1.57 Å", "O1": "1 P at 1.57 Å, 1 Fe at 2.02 Å (P–O–Fe 125°) and 2 Na at 2.37 and 2.40 Å", "O2": "1 P at 1.55 Å, 2 Fe at 2.16 and 2.19 Å and 1 Na at 2.38 Å", "O3": "1 P at 1.52 Å and 4 Na (3 at 2.29 to 2.44 and 1 at 2.91 Å)", "O4": "1 P at 1.54 Å, 1 Fe at 2.15 Å and 3 Na (1 at 2.38, 1 at 2.49 and 1 at 2.79 Å)", "F1 and F2": "2 Fe at 2.11 to 2.16 Å and 4 Na at 2.31 to 2.47 Å"}, "shortest_distances_of_other_pairs_Å": {"Fe–Fe": 2.98, "Na–Na": 3.05, "Na–Fe": 3.08, "Na–P": 3.14}, "lowest_mixture_of_other_formulas": [{"formula": "NaFePO4", "space_group": "Pnma", "share_of_atoms": 0.778, "formation_energy_eV_per_atom": -2.311, "structure_is_from": "the Materials Project"}, {"formula": "NaF", "space_group": "Fm-3m", "share_of_atoms": 0.222, "formation_energy_eV_per_atom": -2.962, "structure_is_from": "the Materials Project"}], "energy_above_that_mixture_meV_per_atom": -5}, "notes_on_the_results": {"notes": ["Another state ties with parallel spins, which are shown by convention.", "Through its 5 O and 2 F, Na1 shares faces with 5 Na and 1 Fe, an edge with 1 P, and corners with 3 Na, 3 Fe and 3 P. Through its 5 O and 2 F, Na2 shares faces with 3 Na and 2 Fe, edges with 1 Fe and 1 P, and corners with 5 Na, 1 Fe and 3 P. Through its 4 O and 2 F, Fe shares faces with 3 Na and 1 Fe, an edge with 1 Na, and corners with 4 Na, 1 Fe (Fe–F–Fe 104°) and 4 P. Through its 4 O, P shares edges with 2 Na, and corners with 6 Na and 4 Fe.", "The relaxed crystal is itself among the listed phases, one from the Materials Project, and the Materials Project or the COD lists a sample in its space group.", "The magnetic order is undecided, since the lowest states are too close to rank with confidence.", "Occupations of the d shells' natural orbitals, out of 1 for each spin, with U = 2.5 eV on Fe: Fe, majority 1.00 × 4, 0.99 and minority 0.99, 0.10, 0.07, 0.03 × 2.", "The electrons with a U may settle in several states, and this is the lowest that a search found in this cell.", "The band gap is direct, at Γ. Both edges of the gap belong to the minority spin."]}, "run_times": {"relaxation_and_ground_state": ["The learned potential PET-OMat, first guess at the structure, which DFT may not use (72 atoms): 17 s on 4 vCPUs (AMD EPYC).", "r²SCAN+U single point, 46 runs: from 11 s (72 atoms, 12 k-points, light settings) to 3.1 min (72 atoms, 60 k-points, spin-polarised) on 16 vCPUs, summing to 32 min.", "r²SCAN+U search for the lowest filling of the orbitals (72 atoms, 4 k-points, spin-polarised, light settings): 6.3 min on 16 vCPUs (AMD EPYC).", "r²SCAN+U search for the lowest filling of the orbitals (72 atoms, 4 k-points, spin-polarised, light settings): 2.3 min on 4 vCPUs (AMD EPYC).", "r²SCAN+U relaxation (72 atoms, 12 k-points, spin-polarised, 6 steps): 69 s on 16 vCPUs (AMD EPYC).", "r²SCAN+U single point with band energies, 2 runs (72 atoms, 60 k-points, spin-polarised): 48 s (bands at 5 k-points) and 1.9 min (bands at 56 k-points) on 16 vCPUs (AMD EPYC).", "Together these used 11 vCPU-hours."]}}